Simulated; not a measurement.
{"property": "adsorption energy", "adsorbate": "SiMe2Cl2", "adsorbate_name": "dichlorodimethylsilane", "adsorbate_formula": "C2H6Cl2Si", "surface": "bare Rh(111)", "series": ["Adsorption of the methylchlorosilanes on bare Rh(111), changing the number of Cl", "Adsorption of SiMe2Cl2 on the close-packed faces of bare metals, changing the metal"], "definition": "The energy of the slab with one adsorbate, less those of the relaxed clean slab and the free adsorbate, so that a negative one means binding. It has no zero-point, thermal or spin–orbit term.", "method": "Plane-wave PAW DFT, with a dipole correction and Gaussian smearing of 0.2 eV, extrapolated to none. r²SCAN+rVV10 relaxed the slabs at a cutoff of 570 eV with a shifted 2×2 mesh, and their energies are single points with a Γ-centred 3×3 mesh. rev-vdW-DF2 and vdW-DF2 each relaxed the lowest structure and its references again, with no search of its own (so a looser form may be lower in it) and with the slab scaled to its own lattice, at 510 eV (570 for vdW-DF2). The free adsorbate is in a box, at Γ with 0.01 eV of smearing, relaxed from a conformer that the learned potential OrbMol chose. The DFT code's cutoffs are the middle of a smooth edge, and its single points have its search for lower electronic states. The slab's runs have no spin, though r²SCAN+rVV10 would lower the clean one's free energy at this smearing by 0.10 eV by making it magnetic, which is probably an artefact.", "slab": "The slab was cut from the bulk crystal, with 4 atomic layers. The lowest 2 are held at the bulk's places. Its cell has 64 Rh, and one adsorbate on one side, which is 1.01 per nm².", "search": "The learned potential PET-MAD with D3 and another learned potential proposed poses from 240 starts and 48 further moves. DFT took a few steps in 12 trials, and went on to relax 5. The search was for the whole molecule, and didn't look for its reactions, whose products may lie much lower. Starts were put in contact, so a barrier may lie between the gas and a structure here.", "known_errors": "Against 16 measured energies of NH₃ and small organic molecules on Cu, Ag, Au and Pt, r²SCAN+rVV10 failed our check. It missed them by 0.22 eV on average (31% of their mean), always binding too strongly, and changes between like cases by 0.22 eV (42%). The other methods' errors in the energies were 11% in rev-vdW-DF2, 34% in vdW-DF2 and 55% in RPBE (4 cases). None of those adsorbates had Cl or Si. Against the RPA on its own structures, on Cu, Ru, Mo and TiN, r²SCAN+rVV10 bound molecules more strongly by 0.42 eV on average (44%, in 38 cases), and atoms and radicals by 0.45 eV (12%, in 17). rev-vdW-DF2 did so by 21% and 13%. In 70 random cases, two searches that were at least as thorough as this one differed by over 0.05 eV in five (by up to 1.2 eV, or about 50%), and in a sixth only one of them found a minimum with the molecule whole. So a lower structure is missed in a few per cent or more. In 25 cases, 1.3 to 2 times the area moved the energy by 0.02 eV on average (1%), and 0.19 at most. On ten metallic faces two more held layers moved CO's and O's energies by 0.06 eV on average (2%), and by 0.13 at most.", "adsorption_energy_eV": {"r²SCAN+rVV10": -0.88, "rev-vdW-DF2": -0.66, "vdW-DF2": -0.49}, "agreement": "The 3 functionals agree on the sign. They span 0.39 eV, or 44% of r²SCAN+rVV10's value.", "lower_product_from_another_start": {"about": "So in r²SCAN+rVV10 the whole adsorbate is at best metastable. The barrier to this wasn't calculated and may be high, and other products may lie lower.", "binding": "It is split into C2H6ClSi (bonded to the surface's Rh) and Cl (bonded to the surface's Rh). Within the adsorbate 1 Si–Cl bond opened.", "energy_from_the_same_zero_eV": {"r²SCAN+rVV10": -2.33, "rev-vdW-DF2": -1.98, "vdW-DF2": -1.17}}, "log10_of_the_desorption_rate_per_s": {"about": "Only an estimate, which takes the binding energy for the barrier. Its prefactor of 1e16 per second is assumed, and could be off by two or three powers of ten. Each 0.1 eV of error in the energy is about another, and r²SCAN+rVV10 mostly binds too strongly, so the true rate is probably higher, and may lie outside the range. A reaction may come first.", "150 °C": {"r²SCAN+rVV10": 6, "range_over_the_functionals": [6, 10]}, "300 °C": {"r²SCAN+rVV10": 8, "range_over_the_functionals": [8, 12]}}, "in_r²SCAN+rVV10": {"geometry": {"about": "A bond here is a distance within 0.4 Å of the sum of two covalent radii, or 0.3 Å with H.", "binding": "2 of its Cl are each bonded to 1 Rh of the surface.", "bonds_to_the_surface": {"adsorbate Cl (which had bonds to 1 Si) to surface Rh": {"ang": [2.6, 2.6], "bond_index_ICOBI": [0.15, 0.14]}}, "height_of_its_lowest_Cl_over_the_outermost_Rh_ang": 2.64, "its_most_changed_bonds_free_and_adsorbed_ang": {"Si–Cl": [[2.058, 2.083], [2.059, 2.084]], "Si–C": [[1.847, 1.837], [1.848, 1.847]]}, "largest_move_in_the_slab_but_for_H_ang": {"Rh": 0.07}, "shortest_distance_to_its_periodic_images_ang": 6.96}, "parts_of_the_energy_eV": {"straining_the_slab": 0.05, "straining_the_adsorbate": 0.02, "joining_the_two_in_those_shapes": -0.95}, "rVV10's_term_within_the_whole_eV": -0.54, "bader_charges_e": {"net_on_the_adsorbate's_atoms": 0.05, "at_its_closest_bonds_before_and_after": {"adsorbate Cl (which had bonds to 1 Si)": [-0.79, -0.75], "surface Rh": [-0.06, 0.02]}}, "dipole_of_the_free_adsorbate_debye": 2.35, "work_function_clean_and_covered_eV": [5.23, 3.67], "d_band_centre_of_the_clean_site_from_the_fermi_level_eV": {"Rh": -1.91}, "other_relaxed_structures": [{"binding": "1 of its Cl is bonded to 1 Rh of the surface.", "closest_bonds": ["adsorbate Cl (which had bonds to 1 Si) to surface Rh, 2.51 Å"], "energy_from_the_same_zero_eV": -0.84}], "structure": {"about": "In Å, from the slab's nearest atom, with z along the outward normal.", "cell_ang": [[10.714, 0.0, 0.0], [-5.357, 9.279, 0.0], [0.0, 0.0, 27.0]], "adsorbate": ["Si -0.01 1.67 3.62", "C -0.02 2.35 5.34", "H -0.90 2.00 5.88", "H 0.87 2.01 5.88", "H -0.02 3.44 5.33", "C -0.01 -0.16 3.49", "H 0.88 -0.57 3.97", "H 0.00 -0.49 2.44", "H -0.90 -0.58 3.97", "Cl 1.66 2.47 2.66", "Cl -1.68 2.46 2.65"], "nearest_atoms_of_the_slab": ["Rh 0.00 0.00 0.00", "Rh -1.36 2.34 0.08", "Rh 1.36 2.34 0.07", "Rh -1.34 -2.30 0.01", "Rh 1.34 -2.30 0.01", "Rh -4.04 2.34 0.00", "Rh 4.04 2.34 0.00", "Rh -2.69 4.68 0.00", "Rh 2.69 4.68 0.00", "Rh -2.69 0.01 0.00", "Rh 2.69 0.01 0.00", "Rh 0.00 4.69 0.00"]}}, "as_the_other_functionals_relaxed_it": {"rev-vdW-DF2": {"lattice_longer_by_percent": 0.6, "bond_from_its_Cl_to_Rh_ang": 2.64}, "vdW-DF2": {"lattice_longer_by_percent": 4.3, "binding": "No atom of it is within bonding distance of the surface, and it has no ordinary hydrogen bond.", "distance_from_its_Cl_to_Rh_ang": 3.25}}, "orbital_levels_from_the_vacuum_eV": {"about": "An empty level within 1.2 eV of the vacuum is left out.", "r²SCAN+rVV10": {"free_adsorbate": {"highest_filled": -7.6}}}, "runs_below": "They are those on the slab with its adsorbate, and any that ran out of memory. The references' had like inputs, and are left out with their warnings. The first steps were stopped after six on purpose, which the DFT code can call a failure.", "run_times": ["relaxations with a learned potential, and not DFT (75 atoms): 20 s on one shared H100.", "search for poses with the learned potential PET-MAD-S 1.6.0 and D3 (75 atoms): 989 s on 16 vCPUs (AMD EPYC).", "r²SCAN+rVV10 first steps from several poses in the DFT code, 4 runs (75 atoms): 375 to 1,812 s each on 8 vCPUs (AMD EPYC, Intel Xeon).", "r²SCAN+rVV10 relaxation, 3 runs (75 atoms): 181 to 501 s each on 8 vCPUs (AMD EPYC, Intel Xeon).", "r²SCAN+rVV10 single point, 3 runs (75 atoms): 355 to 789 s each on 8 vCPUs (AMD EPYC, Intel Xeon).", "rev-vdW-DF2 relaxation, 2 runs (75 atoms): 130 to 361 s each on 8 vCPUs (AMD EPYC, Intel Xeon).", "rev-vdW-DF2 single point, 2 runs (75 atoms): 154 to 196 s each on 8 vCPUs (Intel Xeon).", "vdW-DF2 relaxation, 2 runs (75 atoms): 828 to 1,011 s each on 8 vCPUs (Intel Xeon).", "vdW-DF2 single point, 2 runs (75 atoms): 175 to 361 s each on 8 vCPUs (AMD EPYC, Intel Xeon)."]}